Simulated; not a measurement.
{"formula": "GeSe", "space_group": "Pnma", "property": "point defect", "of": {"defect": "Ge on Se's site"}, "method": {"name": "HSE06 supercell at one k-point, with the atoms relaxed from where r²SCAN+rVV10 left them after a search in PBEsol, and corrected for its size, with r²SCAN+rVV10's changes of energy in a larger supercell of 96 atoms", "program": "VASP 6.6.1, with our DFT code for the band gap and the permittivities, and pydefect 0.10.1 for the correction", "known_error": "This sort of defect wasn't checked systematically, but donors' levels deeper than 0.1 eV were 0.3 eV from measured ones on average, and anion vacancies' 0.5 eV; those tests had no larger supercell and no relaxation in the hybrid."}, "notes": ["Charges from 0 to −2 were calculated, in a supercell of 48 atoms whose images lie 9.9 Å apart. There, at one mean-value k-point, away from Γ, VASP relaxed 16 defect structures with PBEsol, and then, with r²SCAN+rVV10, the best at each charge that the defect held. A relaxation stops, often at its first step in the second functional, once it is predicted to gain under 4 meV more in the first or 8 meV in the second, and that gain is counted. One that runs out of steps may have up to 50 meV left. The size correction (after Kumagai and Oba) uses a static permittivity of 17 to 22 by axis.", "Only the nearest neighbours are listed, so longer bonds may be left out.", "The remaining notes are on the crystal's structure and ground state.", "A real form can lie above another if it is made at high pressure or temperature. DFT can also misrank two forms, as r²SCAN puts rutile above anatase, and hcp Co above bcc."], "caution": "Some of these results are doubtful; see the notes after them.", "structure": {"cell": {"a": 10.957, "b": 3.798, "c": 4.547}, "sites": [["Ge", "4c", 0.1242, 0.25, 0.1164], ["Se", "4c", 0.3518, 0.25, 0.9896]], "relaxed_in": "r²SCAN+rVV10", "starting_structure": "a measured one from the Crystallography Open Database"}, "values": {"host_band_gap_eV": 1.36, "stable_charges": [0, -2], "further_charges_may_be_stable": true, "transition_levels": [{"charges": "0/-2", "above_valence_band_eV": 0.62, "below_conduction_band_eV": 0.74}]}, "ground_state": {"method": "r²SCAN+rVV10", "program": "our DFT code", "energy_above_hull_meV_per_atom": 29, "magnetic_order": "none"}, "notes_on_the_results": {"notes": ["VASP then relaxed the perfect cell and three of the defect's structures in HSE06, on the same lattice but without dispersion forces. The perfect cell's atoms moved by up to 0.02 Å, which gained 0.01 eV, and the defect's structures were given the same moves beforehand. The valence-band top is the perfect cell's highest level, moved by r²SCAN's step from its k-point to the true top, and the gap of 1.4 eV is HSE06's by our DFT code.", "With r²SCAN+rVV10, VASP also relaxed the states that are stable or nearly so in a larger supercell, of 96 atoms whose images lie 14.2 Å apart, and corrected them likewise. That changed their energies by +0.10 eV at 0, +0.06 eV at −1 and +0.05 eV at −2. HSE06 wasn't run in that cell, and its energies at those charges are given the same changes.", "As the Fermi level rises through the gap, the defect's charge goes from 0 to −2. (0/−2) lies 0.62 eV above the valence-band top and 0.74 eV below the conduction-band bottom. It takes more than one electron at once, but there the charge −1 lies 0.05 eV higher, so near that a negative U isn't shown. No positive state was found to be stable in the gap.", "Counting from the valence-band top, the study from r²SCAN+rVV10's energies, in the same gap, has (0/−2) at 0.54 eV.", "At a charge of −2, it has 4 Ge at 2.48 to 2.57 Å, where Se had 3 Ge at 2.55 Å, and one Ge atom has moved 0.9 Å towards the defect's site. At a charge of 0, it has 3 Ge at 2.50 to 2.55 Å, where Se had 3 Ge at 2.55 Å.", "The defect's own relaxation in HSE06 gained 0.04 eV at 0, 0.03 eV at −1 and 0.03 eV at −2.", "The following capture's numbers are only for information, and aren't settled, since one of its two states isn't counted as stable. At a charge of 0 the defect can capture an electron from the conduction-band bottom, which frees 0.69 eV. The atoms then move, by 4.1 amu^½ Å in mass-weighted distance, and give 0.20 eV to phonons, so the emission peaks at 0.48 eV. Of that relaxation, 0.05 eV is the correction for the cell's size, mostly for the ions' polarisation beyond it. The motion and its forces are only those within the cell. By the forces that set off that motion, the phonons' mean energy is 17 meV, and so the Huang–Rhys factor is 12. That makes the band 0.14 eV wide at half its height in the cold, and 0.25 eV at 300 K. The two states' parabolas cross 0.29 eV up, which is the classical barrier to capture without light. Any error in HSE06's gap passes into these energies. This capture is at the level (0/−1), 0.67 eV above the valence-band top and 0.69 eV below the conduction-band bottom. That isn't among the levels above, since the state at a charge of −1 misses being stable by 0.05 eV where it comes nearest. In that state, with one unpaired electron and 46% of the atoms' spin on two Ge, it has 4 Ge at 2.49 to 3.01 Å, where Se had 3 Ge at 2.55 Å.", "At a charge of 0 at least one starting structure didn't settle, or rearranged the whole cell, and is left out. No run was made at a positive charge, since the search stops where PBEsol shows no level of the defect's own for more holes, so such a state isn't ruled out.", "The remaining notes are on the crystal's structure and ground state.", "The crystal lies 29 meV per atom above another structure of this formula, one from Alexandria in space group R-3m.", "At its size, the gap in r²SCAN+rVV10 is typically 20 to 40% too narrow, by our tests, and can be under half the real one."]}, "run_times": {"this_property": ["Our DFT code, r²SCAN single point, 2 runs (8 atoms): 8 s (60 k-points) and 13 s (210 k-points) on 4 vCPUs (AMD EPYC).", "Our DFT code, r²SCAN single point with band energies, 3 runs (8 atoms): from 5 s (120 k-points, bands at 4 k-points) to 14 s (60 k-points, bands at 84 k-points) on 4 vCPUs (AMD EPYC), summing to 28 s.", "Our DFT code, HSE06 single point with band energies (8 atoms, 108 k-points, bands at 6 k-points): 1.9 min on 16 vCPUs (AMD EPYC).", "Our DFT code, r²SCAN DFPT Γ-point phonons, permittivity and Born charges with their ground state (8 atoms, 120 k-points, 576-point k-mesh for the density and further k-points of its own for the field's response): 93 s on 16 vCPUs (AMD EPYC).", "pydefect, finite-size charge corrections, 12 runs: 2 to 3 s each on 4 vCPUs (AMD EPYC), summing to 29 s.", "Its runs, timed or not, include those on the perfect crystal, and the semilocal search for the defect's structures."]}}